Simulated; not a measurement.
{"property": "XPS core-level shifts at a defect", "host": "α-quartz SiO₂", "formula": "SiO2", "space_group": "P3_221", "defect": "Ga on a site of Si next to Ge on a site of Si", "symbol": "Ga_Si–Ge_Si(-1)", "charge": -1, "series": ["Core-level shifts of Ge in α-quartz SiO₂", "Core-level shifts of Ga in α-quartz SiO₂", "Core-level shifts of the host's atoms around a guest on a site of Si next to Ge on a site of Si in α-quartz SiO₂"], "method": "Every value is calculated by DFT, and not measured, in the plane-wave PAW program VASP 6.6.1. The cell has 144 sites, on a lattice from r²SCAN in our DFT code, with one mean-value k-point, a cutoff of 410 eV, a finer grid for the density than usual and the PAW files Ga_d_GW, Ge_d_GW, O and Si_GW. The start is the lowest state of this charge in an earlier search of many sites, shapes and spins, in r²SCAN and HSE06. Its relaxation is in the meta-GGA r²SCAN, as a closed shell. That state's bonds, charges and core levels are used to choose at most three atoms, within 5.5 Å of the defect. On that structure, r²SCAN, the screened hybrid HSE06 and the GGA PBEsol give each one's binding energy as the difference of two total energies (ΔSCF), without and with a whole core hole. Its electron leaves the cell, the valence electrons relax, and the atoms and the other core electrons are held. The hole has no spin, and there is no spin–orbit coupling. Such an energy holds a constant of the PAW file, so only its shift is given, from a reference in the same supercell. Our own code aligns each cell with the perfect one by its far atoms' core levels, and takes out the potential of a charged defect's images, as Kumagai and Oba's point charges (Phys. Rev. B 89, 195205) in the crystal's calculated static permittivity. Bader charges are from critic2, with the smooth valence density summed in the whole density's basins, so they can differ from all-electron ones. The warm-ups start from neutral atoms' density, which in a charged cell draws a harmless warning from VASP's mixer (BRMIX).", "definitions": "A positive shift is to a higher binding energy. It's that between two peaks of one sample, with one Fermi level, in the limit of few defects. A defect that moves the Fermi level also moves all the peaks together, which isn't counted. A charged defect's own potential is counted, with no screening by free carriers or by a nearby defect of the other sign. The initial-state part is from the Kohn–Sham core level in the ground state, and the screening part is the rest, which is negative where the electrons screen the hole better than at the reference. The final state is the one that an SCF with a closed shell reached, and there are no satellites, widths or intensities. Few atoms lie beside a dilute defect, so a shift doesn't show that its peak could be seen. A small v is a vacancy.", "lab_check": "This method missed its lab check, whose mark was a mean miss of 25%. On 36 shifts of a host's atom with one or two known bonds changed, r²SCAN's mean miss was 0.63 eV, or 56% of the measured shifts' mean size (59% in HSE06 and 52% in PBEsol). Of the 34 that were measured at 0.3 eV or more, it gave 33 the right sign and 1 almost no shift, but it gave the smaller shift of Si–H in silicon the wrong sign. All are lines of O, C, Si, Ge or As, so no metal's line was checked, and none was measured at a lone defect in a bulk crystal. They are of the same bond at a surface, at an interface or in a film, where its strain, screening and charge differ. Our shift was too large in 13 of the 14 where our defect was charged (mostly O–H), and too small in 15 of the 22 where it was neutral. On 6 shifts between two forms of a guest, mostly in heavily doped or implanted samples, r²SCAN's mean miss was 2.55 eV (89%), with every sign right. Most of that miss is from two shifts in SiO₂ between forms of opposite charge, which it made about 2.5 times too large.", "known_error": "In our tests in r²SCAN, a cell about twice as large moved 35 shifts at 16 charged defects by a mean 0.02 eV (1.5% of their mean size) and at most 0.08, and 12 shifts at 6 neutral ones by a mean 0.04 eV (6%) and at most 0.15, at a deep defect in silicon. A cutoff of 600 eV with harder PAW files for the light elements moved 20 shifts by a mean 0.01 eV (0.7%). Like atoms' core levels in the perfect cells differ by up to 0.04 eV, and mostly by under 0.01, so a shift of under 0.1 eV means little. Searching 61 defects again, with three times the random moves, found a lower state at 7 of their 183 stable charges (4%).", "lines": [{"line": "Ge 2p", "atom": "Ge1", "which": "the defect's own Ge", "neighbours_in_r²SCAN": "4 O at 1.70 to 1.76 Å", "Bader_charge_in_r²SCAN_e": 2.54, "against": "the line of Ge_Si(0) in the same crystal", "shift_eV": {"r²SCAN": -1.32, "HSE06": -1.33, "PBEsol": -1.3}, "agreement_between_methods": "The three methods agree on the sign. They span 0.03 eV, or 2% of their mean size.", "parts_in_r²SCAN_eV": {"initial_state": -1.27, "screening": -0.05}, "alignment_and_images_included_in_r²SCAN_eV": -0.72, "reference_sites_in_r²SCAN": [{"neighbours": "4 O at 1.73 to 1.74 Å", "Bader_charge_e": 2.58}]}, {"line": "Ga 2p", "atom": "Ga2", "which": "the defect's own Ga", "neighbours_in_r²SCAN": "4 O at 1.81 to 1.83 Å", "Bader_charge_in_r²SCAN_e": 1.99, "against": "the line of Ga_Si(-1) in the same crystal", "shift_eV": {"r²SCAN": 0.04, "HSE06": 0.04, "PBEsol": 0.03}, "agreement_between_methods": "The three methods agree that it's within 0.1 eV of zero. They span 0.01 eV.", "parts_in_r²SCAN_eV": {"initial_state": 0.09, "screening": -0.05}, "alignment_and_images_included_in_r²SCAN_eV": 0.01, "reference_sites_in_r²SCAN": [{"neighbours": "4 O at 1.81 to 1.82 Å", "Bader_charge_e": 2.0}]}, {"line": "O 1s", "atom": "O3", "which": "the O whose bonds the defect changes most, or one of several such, which is on or near a site of its own, 1.7 Å from the nearest part of the defect", "neighbours_in_r²SCAN": "1 Ge at 1.70 Å and 1 Ga at 1.83 Å", "Bader_charge_in_r²SCAN_e": -1.27, "against": "the line of O in the perfect crystal", "shift_eV": {"r²SCAN": -2.3, "HSE06": -2.29, "PBEsol": -2.2}, "agreement_between_methods": "The three methods agree on the sign. They span 0.10 eV, or 4% of their mean size.", "parts_in_r²SCAN_eV": {"initial_state": -1.47, "screening": -0.83}, "alignment_and_images_included_in_r²SCAN_eV": -0.74, "reference_sites_in_r²SCAN": [{"neighbours": "2 Si at 1.61 to 1.62 Å", "Bader_charge_e": -1.63}]}], "structure_in_r²SCAN": {"shape": "One Ge lies on a 4-fold site of Si, with 4 O at 1.70 to 1.76 Å. One Ga lies on a 4-fold site of Si, with 4 O at 1.81 to 1.83 Å. Those two atoms are 3.14 Å apart.", "largest_force_eV_per_Å": 0.02, "triplet_above_the_closed_shell_at_this_structure_and_k_point_eV": 6.18, "nearest_and_most_shifted_atoms": {"columns": "atom, x, y and z (Å from the defect's middle), Bader charge (e), and initial-state shift (eV; Ga 2p, Ge 2p, O 1s and Si 2p) from its own site in the perfect crystal, or for one of the defect's own atoms from its reference", "rows": ["Ge1 0.446 -1.190 -0.925 +2.54 -1.27", "Ga2 -0.446 1.190 0.925 +1.99 +0.09", "O3 -0.625 0.065 -0.504 -1.27 -1.47", "O4 -0.484 -2.561 -1.477 -1.48 -0.74", "O5 1.484 -1.765 0.368 -1.47 -0.73", "O6 1.532 -0.713 -2.223 -1.47 -0.73", "O7 1.272 1.356 1.455 -1.50 -1.82", "O8 -1.093 2.775 0.351 -1.50 -1.84", "O9 -1.412 0.507 2.301 -1.50 -1.87", "Si10 2.017 0.732 -2.750 +3.25 -0.74", "Si11 -1.997 3.139 -0.900 +3.24 -1.26", "Si12 -2.904 0.773 2.757 +3.25 -1.28", "Si13 2.077 0.780 2.694 +3.25 -1.25", "Si14 1.998 -3.191 0.905 +3.25 -0.67", "Si15 -0.469 -3.590 -2.710 +3.25 -0.70", "O16 -3.870 1.282 1.545 -1.63 -0.85", "O17 1.475 -0.593 3.316 -1.63 -0.87"]}, "references": {"Ga_Si(-1)": "One Ga lies on a 4-fold site of Si, with 4 O at 1.81 to 1.82 Å.", "Ge_Si(0)": "One Ge lies on a 4-fold site of Si, with 4 O at 1.73 to 1.74 Å."}, "primitive_cell_Å": ["4.9192 0.0000 0.0000", "-2.4596 4.2602 0.0000", "0.0000 0.0000 5.4160"], "supercell_matrix": [[-2, 1, 0], [-2, -3, 0], [2, 1, 2]], "nearest_image_Å": 13}, "run_times": ["r²SCAN relaxation in VASP, with core levels and a triplet's single point, 3 runs (144 atoms): 1,354 to 1,478 s each on 16 vCPUs (AMD EPYC).", "r²SCAN relaxation of the perfect cell in VASP, with core levels (144 atoms): 308 s on 16 vCPUs (AMD EPYC).", "r²SCAN single point in VASP, and its Bader charges in critic2, 4 runs (144 atoms): 293 to 444 s each on 16 vCPUs (AMD EPYC).", "r²SCAN single points without a core hole and with each, in VASP, from a semilocal warm-up, 4 runs (144 atoms): 243 to 977 s each on 16 vCPUs (AMD EPYC).", "HSE06 single point without a core hole, in VASP, from a semilocal warm-up, 4 runs (144 atoms): 564 to 909 s each on 16 vCPUs (AMD EPYC, Intel Xeon).", "HSE06 single point with a core hole, in VASP, from a semilocal warm-up, 6 runs (144 atoms): 628 to 984 s each on 16 vCPUs (AMD EPYC, Intel Xeon).", "PBEsol single points without a core hole and with each, in VASP, from a semilocal warm-up, 4 runs (144 atoms): 124 to 252 s each on 16 vCPUs (AMD EPYC, Intel Xeon).", "PBEsol single point without a core hole, in VASP, from a semilocal warm-up (144 atoms): 79 s on 16 vCPUs (Intel Xeon)."]}